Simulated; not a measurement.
{"property": "energy of a planar fault in a random alloy", "host": "Ag", "host_structure": "fcc", "alloy": "Ag(1−x)Al(x) at x = 0.167", "fault": "intrinsic stacking fault on (1 1 1)", "series": ["The intrinsic stacking fault on (1 1 1) in fcc Ag(1−x)Al(x)"], "definition": "The energy is the excess over the same cell before it slips, for each unit of area. It's the mean over six planes, each slipped in turn, with no atoms changing places, and so with no segregation. The alloy is taken as random, in the host's structure, and needn't be stable so.", "method": "r²SCAN, with plane waves and PAW, in a leaning periodic cell of 72 atoms with no vacuum, and one fault in its 14 Å. The cell is a special quasirandom one of our own making, with as many guests in each plane, annealed so that their pairs, and the changes in those on slipping, are near a random alloy's. Its volume and atoms were relaxed. After each slip the atoms and the cell's height relaxed again. The plane waves faded out smoothly about a cutoff of 420 eV, with Gaussian smearing of 0.2 eV, and energies are taken to zero width. It was relaxed on 3×3×2 k-points, and its energy is on 6×6×4. The DFT code's search for lower electronic states ran on each final structure, on the coarser mesh, and included magnetic ones. PBEsol and RPBE repeated every slip as single points on r²SCAN's structures, at 330 and 330 eV. The structures were scaled by 0.988 for PBEsol and 1.026 for RPBE, which brings the pure host to that functional's own volume. There is no spin–orbit coupling, and no vibration or temperature. r²SCAN took 3 such cells, from different seeds, and the energy is their mean. The other methods took the first alone, and add r²SCAN's change from that to the mean. The details below are the first's.", "known_errors": "The changes from the pure host missed their check against six measured alloys, of Cu, Ag, Ni and Ge. All fell, as measured, but five fell too far, and the median error was 91% (19 mJ/m²). In Cu that can take the energy below zero, where the measured ones stay positive. The one semiconductor was GeSi, whose measured change is within its own error. Real alloys needn't be random. Denser k-meshes moved three metallic alloys' energies by about 2 mJ/m² or less, which is up to a third of a small one. Six pure metals in this short cell were within 3 mJ/m² of their own records, which is 16% for Ag. Dilute cells from different seeds can be alike, and then understate the error. ", "fault_energy_mJ_per_m2": {"r2SCAN": 3.2, "PBEsol": 0.0, "RPBE": 4.5}, "agreement": "A method is within 3 of zero, so the sign is unsure. They span 4.5, or 175% of their mean size.", "by_cell_r2SCAN_mJ_per_m2": [5.6, 6.4, -2.3], "by_slip_mJ_per_m2": {"r2SCAN": [4.4, -5.8, 14.7, 10.5, 4.0, 5.8], "PBEsol": [3.6, -18.2, 19.8, 5.7, -0.6, 3.7], "RPBE": [4.6, -4.3, 17.2, 13.0, 5.8, 5.3]}, "standard_deviation_of_single_slips_r2SCAN_mJ_per_m2": 6.9, "at_the_fault_r2SCAN": {"on_the_coarser_mesh_mJ_per_m2": 6.4, "expansion_along_the_normal_ang": 0.0, "bonds_across_a_plane": {"Ag–Ag": {"count": 25.0, "mean_ang": 2.899}, "Ag–Al": {"count": 10.0, "mean_ang": 2.847}, "Al–Al": {"count": 1.0, "mean_ang": 2.936}}}, "before_the_slip_r2SCAN": {"a_ang": 4.076, "a_over_the_host's": 0.9928, "bonds_in_the_cell": {"Ag–Ag": {"count": 299.0, "mean_ang": 2.897}, "Ag–Al": {"count": 122.0, "mean_ang": 2.843}, "Al–Al": {"count": 11.0, "mean_ang": 2.951}}, "mean_bader_charges_e": {"Ag": -0.19, "Al": 0.95}, "cell_ang": [[8.646, -4.992, 0.0], [0.0, 9.983, 0.0], [0.0, 0.0, 14.119]], "atoms_ang": ["Ag 1.473 0.821 1.157", "Ag 2.897 3.365 1.207", "Ag 4.282 0.825 1.194", "Ag 5.805 3.398 1.159", "Ag 7.184 0.827 1.173", "Ag -0.011 8.371 1.216", "Ag 1.437 5.870 1.182", "Al 2.864 -1.627 1.230", "Ag 4.341 5.896 1.135", "Ag 5.744 -1.706 1.195", "Al 7.215 -4.151 1.122", "Ag -0.011 3.304 1.141", "Ag 2.860 1.709 3.644", "Ag 4.396 4.203 3.514", "Ag 5.744 1.716 3.535", "Al 7.251 4.150 3.532", "Ag -0.018 6.676 3.546", "Ag 1.465 -0.845 3.535", "Ag 2.917 6.638 3.519", "Ag 4.306 -0.853 3.535", "Al 5.739 -3.322 3.537", "Ag 7.156 -0.825 3.526", "Ag -0.098 1.603 3.466", "Ag 1.394 4.144 3.515", "Ag 0.028 0.047 5.875", "Al 1.359 2.488 5.824", "Ag 2.849 0.056 5.981", "Al 4.353 2.486 5.878", "Ag 5.738 0.075 5.906", "Ag 7.223 2.538 5.870", "Ag 0.009 4.980 5.879", "Ag 1.494 7.466 5.902", "Ag 2.884 4.852 5.878", "Ag 4.310 -2.501 5.916", "Ag 5.772 4.995 5.827", "Ag 7.166 -2.471 5.843", "Al 1.399 0.803 8.281", "Ag 2.871 3.200 8.170", "Ag 4.279 0.715 8.297", "Ag 5.720 3.263 8.183", "Ag 7.241 0.816 8.247", "Ag 0.044 8.351 8.235", "Ag 1.480 5.855 8.247", "Al 2.904 -1.709 8.259", "Ag 4.337 5.772 8.288", "Ag 5.743 -1.713 8.280", "Ag 7.199 -4.179 8.215", "Ag 0.048 3.282 8.167", "Ag 2.879 1.657 10.602", "Al 4.292 4.086 10.541", "Ag 5.766 1.663 10.580", "Ag 7.119 4.171 10.577", "Ag 0.038 6.683 10.624", "Ag 1.476 -0.817 10.553", "Ag 2.986 6.620 10.612", "Ag 4.342 -0.911 10.690", "Al 5.815 -3.336 10.572", "Ag 7.230 -0.835 10.571", "Ag -0.031 1.655 10.546", "Ag 1.486 4.168 10.565", "Ag -0.004 0.020 12.939", "Ag 1.432 2.491 12.930", "Al 2.864 0.072 12.920", "Ag 4.321 2.513 12.935", "Ag 5.714 0.007 12.970", "Ag 7.241 2.501 12.946", "Ag 0.008 5.006 12.937", "Ag 1.566 7.586 12.989", "Ag 2.888 5.001 12.929", "Al 4.316 -2.463 12.977", "Ag 5.717 5.048 12.877", "Ag 7.133 -2.493 12.920"]}, "run_times": ["r²SCAN relaxation of the perfect crystal, in the DFT code (1 atoms): 11 s on 8 vCPUs (AMD EPYC).", "r²SCAN relaxation and single point of the perfect alloy, in the DFT code, 3 runs (72 atoms): 638 to 965 s each on 16 vCPUs (AMD EPYC, Intel Xeon).", "r²SCAN relaxation and single point of the alloy, slipped on one plane, in the DFT code, 18 runs (72 atoms): 497 to 2,065 s each on 16 vCPUs (AMD EPYC, AMD EPYC 9755, Intel Xeon).", "PBEsol search for the perfect crystal's volume, in the DFT code (1 atoms): 5 s on 8 vCPUs (AMD EPYC).", "PBEsol single points on r²SCAN's structures, in the DFT code, 7 runs (72 atoms): 166 to 752 s each on 16 vCPUs (AMD EPYC, Intel Xeon).", "RPBE search for the perfect crystal's volume, in the DFT code (1 atoms): 6 s on 8 vCPUs (AMD EPYC).", "RPBE single points on r²SCAN's structures, in the DFT code, 7 runs (72 atoms): 213 to 785 s each on 16 vCPUs (AMD EPYC, Intel Xeon)."]}